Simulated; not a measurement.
{"formula": "MnV2O5", "space_group": "Cmcm", "property": "lattice thermal conductivity", "of": {"temperature_K": 300}, "method": {"name": "the phonons' Boltzmann equation with three-phonon, four-phonon and isotope scattering but none by spins, and wave-like tunnelling between branches, on forces from r²SCAN+U", "program": "The DFT code, phono3py 4.13 and FourPhonon 1.3, with our own scripts for the force constants", "known_error": "In our test of r²SCAN near 300 K on 44 crystals that are bonded in three dimensions, it lay typically 13% above single crystals' measured values and 50% above polycrystals', and one in ten was off by a factor of 2. None of those was a metal or a magnet, or held hydrogen."}, "notes": ["The crystal is taken as perfectly ordered, and any mixing of its elements on one kind of site, as in a solid solution, would usually lower the conductivity, and greatly if their masses differ widely.", "The conductivity is a mean over directions, for the perfect lattice as it is at 0 K, whether or not that survives to this temperature.", "The force constants were fitted to the forces in 46 randomly displaced supercells, with Born charges found by perturbation theory with PBEsol+U, on the crystal as relaxed in that, with a U of 3.9 eV on Mn and 2.4 eV on V.", "The strongest bonds set the cubic forces' share, which says little of a loosely held atom.", "The carriers' medians are weighted by the heat that each mode carries, and that of the free path needn't be the product of the other two. These medians follow whichever modes still carry the heat, so more scattering can raise them.", "Branches are counted from the lowest at each wavevector.", "The phonons' mesh has 550 wavevectors, and a listed mode's share of the heat is that of all its equivalent wavevectors together. The modes nearest Γ also stand for the longer waves that the mesh misses, so their shares, and those of the lowest frequencies, depend on the mesh.", "Tunnelling between branches is in the conductivity, and is left out of the shares of the heat and of the medians.", "An element's sites are numbered in the order in which the structure lists them.", "The heat capacity and the diffusivity too are the vibrations' alone.", "Wavevectors q are in the reciprocal axes of the conventional cell.", "The remaining notes are on the crystal's structure and ground state.", "In our tests on oxides, the gap in r²SCAN with a U missed measured ones by 0.5 eV on average, and was about as often too wide as too narrow.", "r²SCAN+U can choose the wrong magnetic order, or give one to a crystal that really has none."], "values": {"conductivity_W_per_m_K": 10, "conductivity_by_axis_W_per_m_K": {"a": 9.9, "b": 9.7, "c": 10}, "isotopically_pure_conductivity_W_per_m_K": 10, "conductivity_in_100_nm_grains_W_per_m_K": 6.1, "conductivity_by_axis_within_one_100_nm_grain_W_per_m_K": {"a": 6.1, "b": 5.9, "c": 6.2}, "frequency_below_which_heat_is_carried_in_100_nm_grains_cm-1": {"50%": 103, "90%": 280}, "percent_of_heat_by_the_lowest_three_branches_in_100_nm_grains": 57, "lattice_thermal_diffusivity_mm2_per_s": 3.6, "isochoric_heat_capacity_MJ_per_m3_K": 2.74, "heat_carriers": {"median_free_path_nm": 58, "median_speed_km_per_s": 3.7, "median_lifetime_ps": 12, "percent_of_heat_capacity_that_carries_half_the_heat": 0.59}, "frequency_below_which_heat_is_carried_cm-1": {"50%": 75, "90%": 228}, "percent_of_heat_by_frequency_cm-1": {"0 to 50": 27, "50 to 100": 40, "100 to 150": 15, "150 to 200": 5, "200 to 250": 6, "250 to 300": 2, "300 to 350": 1, "over 350": 4}, "percent_of_heat_by_branch": {"1": 30, "2": 22, "3": 21, "4": 4, "5": 5, "6": 1, "7 to 48": 17}, "modes_that_carry_the_most_heat": [{"branch": 3, "at": "q = (0, 1/5, 0)", "equivalent_wavevectors": 2, "frequency_cm-1": 55, "speed_km_per_s": 7.9, "lifetime_ps": 40, "percent_of_heat": 3.8}, {"branch": 1, "at": "q = (0, 0, 1/5)", "equivalent_wavevectors": 2, "frequency_cm-1": 27, "speed_km_per_s": 4.1, "lifetime_ps": 150, "percent_of_heat": 3.5}, {"branch": 2, "at": "q = (1/11, 0, 0)", "equivalent_wavevectors": 2, "frequency_cm-1": 34, "speed_km_per_s": 4.1, "lifetime_ps": 100, "percent_of_heat": 3.2}, {"branch": 2, "at": "q = (0, 1/5, 1/5)", "equivalent_wavevectors": 4, "frequency_cm-1": 43, "speed_km_per_s": 4.3, "lifetime_ps": 58, "percent_of_heat": 2.9}, {"branch": 1, "at": "q = (1/11, 0, 0)", "equivalent_wavevectors": 2, "frequency_cm-1": 24, "speed_km_per_s": 3.2, "lifetime_ps": 150, "percent_of_heat": 2.8}, {"branch": 1, "at": "q = (0, 1/5, 1/5)", "equivalent_wavevectors": 4, "frequency_cm-1": 34, "speed_km_per_s": 3.7, "lifetime_ps": 76, "percent_of_heat": 2.8}, {"branch": 1, "at": "q = (0, 1/5, 0)", "equivalent_wavevectors": 2, "frequency_cm-1": 21, "speed_km_per_s": 2.9, "lifetime_ps": 180, "percent_of_heat": 2.4}, {"branch": 3, "at": "q = (1/11, 1/5, 0)", "equivalent_wavevectors": 4, "frequency_cm-1": 80, "speed_km_per_s": 7.2, "lifetime_ps": 16, "percent_of_heat": 2.4}], "heat_capacity_weighted_anharmonic_linewidth_percent_of_frequency": 2.3, "cubic_forces_at_classical_thermal_displacements_percent_of_harmonic": 16, "four_phonon_percent_of_heat_carrying_phonons_scattering": 6, "tunnelling_percent_of_conductivity": 5}, "structure": {"cell": {"a": 3.771, "b": 9.567, "c": 10.141}, "sites": [["Mn", "4c", 0, 0.1856, 0.25], ["V", "8f", 0, 0.1395, 0.5698], ["O", "4c", 0, 0.7813, 0.25], ["O", "8f", 0, 0.0354, 0.1117], ["O", "8f", 0, 0.3055, 0.0594]], "relaxed_in": "r²SCAN+U (U = 1.7 eV on Mn and 1 eV on V)", "starting_structure": "a calculated one from the Alexandria database"}, "ground_state": {"method": "r²SCAN+U", "program": "dft", "energy_above_hull_meV_per_atom": 24, "magnetic_order": "antiferromagnetic"}, "notes_on_the_results": {"notes": ["The forces are those of the antiferromagnetic state that was calculated, at 0 K. Its spins or orbitals then have less symmetry than the crystal, so the fit averages the force constants over their domains, and misses the harmonic forces by 0.7%. Heat that the spins carry is left out, and so is their scattering of phonons. That scattering would lower the lattice's part, above all where the spins are disordered. In our test at 300 K, MnF₂, MnO and MnTe, and NiO and Fe₂O₃ with a U, came out at 0.7 to 1.4 times their measured conductivities, but Cr₂O₃ at 3.4 times.", "The conductivity would be 7% higher without four-phonon scattering, and 1% lower in the relaxation-time approximation.", "Our own correction for the longest sound waves, which phono3py's mesh samples poorly, gives 16% of the conductivity.", "The grains' walls are taken to scatter every phonon. The conductivity in grains includes 0.50 W/(m K) of tunnelling, which was calculated again with the walls' scattering added to the modes' widths. The values by axis within one grain include tunnelling.", "Tunnelling isn't calculated again for the mean values without four-phonon scattering and with one isotope of each element, but is held at 0.49 W/(m K).", "By the fitted force constants, the lowest optical mode at Γ is 112 cm⁻¹, moving the atoms mostly along a, with 54% of its kinetic energy on V and 46% on O (33% on O2 and 13% on O3); and the lowest mode of the waves that double the cell, at q = (0, 0, 1/2), is 66 cm⁻¹, moving the atoms mostly along a, with 43% of its kinetic energy on V, 34% on O (16% on O2 and 12% on O3) and 23% on Mn. A mode can be low because its atoms are heavy, so these shares needn't show which atom is held most loosely.", "A separate calculation of its harmonic spectrum, by frozen waves, found no imaginary mode at its own wavevectors."]}, "run_times": {"this_property": ["Drawing of randomly displaced supercells: 2 s on 4 vCPUs (AMD EPYC).", "r²SCAN+U single point, 50 runs (spin-polarised): from 57 s (96 atoms, 8 k-points) to 5.7 min (160 atoms, 9 k-points) on 16 vCPUs, summing to 2.1 h.", "PBEsol+U single point, 2 runs (32 atoms, 36 k-points, spin-polarised): 25 to 36 s each on 4 vCPUs (AMD EPYC).", "PBEsol+U single point (32 atoms, 108 k-points, spin-polarised): 30 s on 16 vCPUs (AMD EPYC).", "PBEsol+U search for the lowest filling of the orbitals (32 atoms, 6 k-points, spin-polarised, light settings): 67 s on 4 vCPUs (AMD EPYC).", "PBEsol+U relaxation (32 atoms, 36 k-points, spin-polarised, 5 steps): 21 s on 16 vCPUs (AMD EPYC).", "PBEsol+U single point with band energies, 3 runs (32 atoms, 108 k-points, spin-polarised): from 22 s (bands at 9 k-points) to 47 s (bands at 77 k-points) on 16 vCPUs (AMD EPYC), summing to 1.8 min.", "PBEsol+U DFPT permittivity and Born charges with their ground state (32 atoms, 72 k-points, further k-points of its own for the field's response, spin-polarised): 3.6 min on 16 vCPUs (AMD EPYC).", "phono3py and FourPhonon, phonon Boltzmann transport with three-phonon scattering and randomly sampled four-phonon processes, after a fit of force constants to given forces (16 atoms, 550 three-phonon q-points): 6.9 min on 16 vCPUs (AMD EPYC).", "Together these used 37 vCPU-hours."]}}